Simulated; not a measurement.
{"property": "core-level binding energies and their shifts (XPS)", "surface": "Ru(0001), with a quarter layer of O in hcp hollows (2×2)", "species": "Hf(MeCp)2Me(OMe) (methoxo(methyl)bis(methylcyclopentadienyl)hafnium), after a reaction on the surface. It is split into C13H17HfO (bonded to the surface's O) and CH3 (bonded to the surface's Ru). Within the adsorbate 1 Hf–C bond opened.", "structure_from": "r²SCAN+rVV10 in our DFT code relaxed it, after a search with a learned potential. That search was for the whole adsorbate and met this product on the way, so other products may lie lower, and the barrier to it wasn't calculated. In that functional it lies at -2.83 eV from the clean slab and the free adsorbate.", "series": ["Core levels of the products of the adsorption of compounds of Hf on Ru(0001), with a quarter layer of O in hcp hollows (2×2), changing the ligands", "Core levels of the products of the adsorption of Hf(MeCp)2Me(OMe) on metals with adsorbed O, changing the metal, with its usual cover of O", "Core levels of the products of the adsorption of Hf(MeCp)2Me(OMe) on the metals, nitrides and oxides that meet in selective deposition, changing the surface", "Core levels of the products of the adsorption of Hf(MeCp)2Me(OMe) on Ru(0001), changing how the surface is ended"], "slab": "The slab was cut from the bulk crystal, with 4 atomic layers. The lowest 2 are held at the bulk's places. Its pattern was then repeated in a wider cell. Here its cell has 112 Ru, 8 O, Hf, 14 C and 20 H in all, on 1.76 nm², which makes 0.57 of the added species per nm².", "definition": "A binding energy is the energy that takes one electron out of that atom's core shell, with the other electrons relaxed and the nuclei held, as in the main line of an X-ray photoelectron spectrum (XPS). It counts from the Fermi level. For a shift from a gas, the clean face's work function is added. A shift is this line less the other, so that a positive one is a higher binding energy. Its initial-state part is the change in the depth of the shell's Kohn–Sham level without a hole, and its final-state part is the rest, which is negative where the hole is better screened. Satellites, multiplets and vibrations are left out.", "method": "Plane-wave PAW DFT in VASP 6.6.1, in r²SCAN, RPBE and PBEsol, all on that one structure, with a cutoff of 450 eV, real-space projectors, Gaussian smearing of 0.15 eV, a shifted 3×3 mesh, and the Coulomb kernel cut off across the vacuum. The PAW files are Ru, O, Hf_sv_GW, C and H. Each energy is the difference of two self-consistent total energies, with and without the hole (ΔSCF). The hole is spherical and has no spin, and the rest of the core is frozen. The runs have no spin. The electron goes to the Fermi level. Our own classical correction, for a charge and its mirror image with the calculated dipole, takes out the repulsion of the hole's periodic images. Charges are Bader's, from critic2, and count the hole's own. They're only a rough guide to a shift, since a hole makes its atom's basin swell, and the border between two atoms of one element moves easily. So a species' gain of Bader electrons overstates what the hole draws from the slab, most of all where its atom is bonded to the surface. A bond here is a distance within about 0.4 Å of the sum of two covalent radii.", "scale": "The calculation gives only differences, so each functional is made to match one measured line of each element, which no shift depends on: Hf 4f7/2 at 14.2 eV from the Fermi level in hafnium (as given by the X-Ray Data Booklet); C 1s at 290.84 eV in CH4 gas (as given by Wang and Chong, 2025); O 1s at 539.9 eV in H2O gas (as given by Ozaki et al., 2016); Ru 3d5/2 at 280 eV from the Fermi level in ruthenium (as given by the X-Ray Data Booklet).", "known_errors": "Our lab check was on faces of metals, clean and with atoms or small molecules. r²SCAN missed 19 measured shifts of the substrate's own top atoms by 0.07 eV on average, or 20% of their mean size (RPBE by 0.06 eV and PBEsol by 0.06 eV), and by 0.1 at most, and had the right sign in 15 of the 15 of 0.2 eV or more. It missed 34 binding energies by 0.20 eV on average, or 0.05% (RPBE by 0.26 eV and PBEsol by 0.27 eV), and by 0.7 at most. In a change of those from one species or surface to another it missed by 0.29 eV, or 23% of the changes' mean size. That met our own marks. It had no case like this one, with such a species on this sort of substrate, so these values' errors may be larger. A transition metal's own line in a compound is less sure: r²SCAN missed 6 measured shifts of Ti, Cr, Fe and Co between gases by 0.45 eV on average, or 18% (HSE06 by 0.30 eV). The scale of Hf is set in a metallic crystal, and carries over to other materials less well. On such scales r²SCAN's binding energies of gases were off from measurements by -0.1 to +0.1 eV for Sn, -1.2 to -0.3 eV for Ti, -1.1 to -0.3 eV for Cr, +0.3 to +0.4 eV for Fe and +0.2 to +0.9 eV for Co (at most 0.3%), and no other element was tested. A distance between such a line and another element's has that error too, and shifts between like compounds should be surer. On the molecules by which we chose the PAW files, r²SCAN's shifts differed on average from those of all-electron PySCF, whose whole core relaxes, by 0.04 eV for Hf (2%; 3 molecules; 0.25 eV in the final-state part alone), 0.05 eV for C (1%; 10 molecules; 0.03 eV in the final-state part alone), 0.03 eV for O (2%; 8 molecules; 0.05 eV in the final-state part alone) and 0.34 eV for Ru (5%; 3 molecules; 0.07 eV in the final-state part alone). In tests on Al, Cu or Ru, a line moved by 0.02 eV on average and 0.07 at most with the holes twice as far apart, at the same coverage (6 holes, in PBEsol); by 0.01 eV on average and 0.02 at most with a finer k-mesh (6 holes, in PBEsol); by 0.04 eV on average and 0.14 at most with a cutoff of 600 eV and exact projectors (6 holes, in r²SCAN). At the top of a tall species the holes' distance moved one by 0.11 eV. No thicker slab of a metal was tested. No shift of a surface species from a free molecule was checked against measurements, and such a one also has the error of the face's vacuum level. The lines are for this coverage, and include the field of the species in the other cells. In three PBEsol tests outside metals, a quarter of the coverage moved a line by 0.14 to 0.37 eV, or 14 to 27% of the species' change to the vacuum level. A line also depends on its structure: bonds 0.02 Å shorter moved one molecule's Hf 4f by 0.22 eV.", "substrate": {"about": "Its own lines are of a hole in a supercell of 96 atoms of the bulk crystal, at the slab's calculated lattice. The scales' crystals have lattices of their own, so even a pure metal's line can differ a little from the one that sets its scale.", "binding_energy_eV": {"Ru 3d5/2": {"r²SCAN": 279.99, "RPBE": 280.0, "PBEsol": 279.99}}, "clean_face's_work_function_eV": {"r²SCAN": 5.21, "RPBE": 5.02, "PBEsol": 5.3}, "work_function_with_the_species_in_r²SCAN_eV": 4.03}, "lines": [{"line": "Hf 4f7/2", "atom": "Hf1", "which_is": "Hf in C13H17HfO, bonded to O and 10 C, and to O of the surface", "atoms_like_it_with_itself": 1, "bond_lengths_ang": {"O": [1.93], "C": "2.51 to 2.59", "surface O": [2.12]}, "height_over_the_clean_face's_outermost_heavy_atom_ang": 2.3, "binding_energy_eV": {"r²SCAN": 16.11, "RPBE": 15.96, "PBEsol": 15.79}, "shifts": [{"from": "free Hf(MeCp)2Me(OMe)'s Hf bonded to O and 11 C", "eV": {"r²SCAN": 0.49, "RPBE": 0.36, "PBEsol": 0.48}, "initial-state_part_in_r²SCAN_eV": 2.15, "final-state_part_in_r²SCAN_eV": -1.66}], "in_r²SCAN": {"bader_charge_without_and_with_the_hole_e": [2.31, 2.21], "species'_gain_of_bader_electrons_with_the_hole": 0.62, "correction_for_the_hole's_images_already_included_eV": -0.04}}, {"line": "C 1s", "atom": "C2", "which_is": "C in CH3, bonded to 3 H, and to Ru of the surface", "atoms_like_it_with_itself": 1, "bond_lengths_ang": {"H": [1.09, 1.09, 1.09], "surface Ru": [2.13]}, "height_over_the_clean_face's_outermost_heavy_atom_ang": 0.9, "binding_energy_eV": {"r²SCAN": 282.56, "RPBE": 282.67, "PBEsol": 282.69}, "shifts": [{"from": "free Hf(MeCp)2Me(OMe)'s C bonded to 3 H and Hf", "eV": {"r²SCAN": -0.4, "RPBE": -0.47, "PBEsol": -0.32}, "initial-state_part_in_r²SCAN_eV": 2.03, "final-state_part_in_r²SCAN_eV": -2.43}], "in_r²SCAN": {"bader_charge_without_and_with_the_hole_e": [-0.2, -1.12], "species'_gain_of_bader_electrons_with_the_hole": 0.64, "correction_for_the_hole's_images_already_included_eV": -0.01}}, {"line": "O 1s", "atom": "O3", "which_is": "O in C13H17HfO, bonded to C and Hf", "atoms_like_it_with_itself": 1, "bond_lengths_ang": {"C": [1.4], "Hf": [1.93]}, "height_over_the_clean_face's_outermost_heavy_atom_ang": 2.0, "binding_energy_eV": {"r²SCAN": 530.95, "RPBE": 530.94, "PBEsol": 531.02}, "shifts": [{"from": "free Hf(MeCp)2Me(OMe)'s O bonded to C and Hf", "eV": {"r²SCAN": -0.28, "RPBE": -0.38, "PBEsol": -0.29}, "initial-state_part_in_r²SCAN_eV": 1.53, "final-state_part_in_r²SCAN_eV": -1.81}], "in_r²SCAN": {"bader_charge_without_and_with_the_hole_e": [-1.22, -0.73], "species'_gain_of_bader_electrons_with_the_hole": 0.4, "correction_for_the_hole's_images_already_included_eV": -0.04}}, {"line": "C 1s", "atom": "C4", "which_is": "C in C13H17HfO, bonded to H, 2 C and Hf", "atoms_like_it_with_itself": 8, "bond_lengths_ang": {"H": [1.08], "C": [1.41, 1.43], "Hf": [2.51]}, "height_over_the_clean_face's_outermost_heavy_atom_ang": 4.0, "doubt": "The hole draws much of an electron from the slab, although it lies over 4 Å above the surface. That state may be weak in a spectrum, whose main line would then lie higher.", "binding_energy_eV": {"r²SCAN": 284.6, "RPBE": 284.6, "PBEsol": 284.6}, "shifts": [{"from": "free Hf(MeCp)2Me(OMe)'s C bonded to H, 2 C and Hf (the mean of 8 such atoms, at 289.80 eV in r²SCAN, which lie from 289.61 to 289.94)", "eV": {"r²SCAN": 0.01, "RPBE": -0.1, "PBEsol": 0.0}, "initial-state_part_in_r²SCAN_eV": 1.46, "final-state_part_in_r²SCAN_eV": -1.45}], "in_r²SCAN": {"bader_charge_without_and_with_the_hole_e": [-0.17, -1.31], "species'_gain_of_bader_electrons_with_the_hole": 0.44, "range_of_the_like_atoms'_initial-state_shifts_from_this_one_eV": [-0.07, 0.17], "correction_for_the_hole's_images_already_included_eV": -0.1}}, {"line": "C 1s", "atom": "C5", "which_is": "C in C13H17HfO, bonded to 3 H and O", "atoms_like_it_with_itself": 1, "bond_lengths_ang": {"H": [1.1, 1.1, 1.1], "O": [1.4]}, "height_over_the_clean_face's_outermost_heavy_atom_ang": 2.3, "binding_energy_eV": {"r²SCAN": 286.01, "RPBE": 285.98, "PBEsol": 285.87}, "shifts": [{"from": "free Hf(MeCp)2Me(OMe)'s C bonded to 3 H and O", "eV": {"r²SCAN": -0.52, "RPBE": -0.61, "PBEsol": -0.54}, "initial-state_part_in_r²SCAN_eV": 1.17, "final-state_part_in_r²SCAN_eV": -1.69}], "in_r²SCAN": {"bader_charge_without_and_with_the_hole_e": [0.55, -0.55], "species'_gain_of_bader_electrons_with_the_hole": 0.34, "correction_for_the_hole's_images_already_included_eV": -0.06}}, {"line": "C 1s", "atom": "C6", "which_is": "C in C13H17HfO, bonded to 3 C and Hf", "atoms_like_it_with_itself": 2, "bond_lengths_ang": {"C": [1.42, 1.42, 1.49], "Hf": [2.54]}, "height_over_the_clean_face's_outermost_heavy_atom_ang": 2.6, "binding_energy_eV": {"r²SCAN": 284.74, "RPBE": 284.72, "PBEsol": 284.77}, "shifts": [{"from": "free Hf(MeCp)2Me(OMe)'s C bonded to 3 C and Hf", "eV": {"r²SCAN": -0.05, "RPBE": -0.16, "PBEsol": -0.05}, "initial-state_part_in_r²SCAN_eV": 1.49, "final-state_part_in_r²SCAN_eV": -1.54}], "in_r²SCAN": {"bader_charge_without_and_with_the_hole_e": [-0.08, -1.26], "species'_gain_of_bader_electrons_with_the_hole": 0.47, "correction_for_the_hole's_images_already_included_eV": -0.06}}, {"line": "C 1s", "atom": "C7", "which_is": "C in C13H17HfO, bonded to 3 H and C", "atoms_like_it_with_itself": 1, "bond_lengths_ang": {"H": [1.09, 1.09, 1.09], "C": [1.49]}, "height_over_the_clean_face's_outermost_heavy_atom_ang": 3.1, "binding_energy_eV": {"r²SCAN": 284.99, "RPBE": 285.03, "PBEsol": 284.9}, "shifts": [{"from": "free Hf(MeCp)2Me(OMe)'s C bonded to 3 H and C", "eV": {"r²SCAN": -0.3, "RPBE": -0.37, "PBEsol": -0.29}, "initial-state_part_in_r²SCAN_eV": 1.05, "final-state_part_in_r²SCAN_eV": -1.35}], "in_r²SCAN": {"bader_charge_without_and_with_the_hole_e": [-0.03, -1.14], "species'_gain_of_bader_electrons_with_the_hole": 0.32, "correction_for_the_hole's_images_already_included_eV": -0.11}}, {"line": "C 1s", "atom": "C8", "which_is": "C in C13H17HfO, bonded to 3 H and C", "atoms_like_it_with_itself": 1, "bond_lengths_ang": {"H": [1.09, 1.09, 1.12], "C": [1.49]}, "height_over_the_clean_face's_outermost_heavy_atom_ang": 1.7, "binding_energy_eV": {"r²SCAN": 284.53, "RPBE": 284.5, "PBEsol": 284.41}, "shifts": [{"from": "free Hf(MeCp)2Me(OMe)'s C bonded to 3 H and C", "eV": {"r²SCAN": -0.76, "RPBE": -0.9, "PBEsol": -0.78}, "initial-state_part_in_r²SCAN_eV": 1.6, "final-state_part_in_r²SCAN_eV": -2.36}], "in_r²SCAN": {"bader_charge_without_and_with_the_hole_e": [-0.05, -1.13], "species'_gain_of_bader_electrons_with_the_hole": 0.39, "correction_for_the_hole's_images_already_included_eV": -0.03}}, {"line": "Ru 3d5/2", "atom": "Ru9", "which_is": "surface Ru bonded to 9 Ru, and to C of the species", "atoms_like_it_with_itself": 1, "bond_lengths_ang": {"Ru": "2.58 to 2.71", "species C": [2.13]}, "height_over_the_clean_face's_outermost_heavy_atom_ang": -1.2, "binding_energy_eV": {"r²SCAN": 279.64, "RPBE": 279.66, "PBEsol": 279.67}, "shifts": [{"from": "the substrate's own line", "eV": {"r²SCAN": -0.35, "RPBE": -0.33, "PBEsol": -0.32}, "initial-state_part_in_r²SCAN_eV": -0.32, "final-state_part_in_r²SCAN_eV": -0.03}], "in_r²SCAN": {"bader_charge_without_and_with_the_hole_e": [0.13, -0.21], "correction_for_the_hole's_images_already_included_eV": 0.0}}, {"line": "O 1s", "atom": "O10", "which_is": "surface O bonded to 3 Ru, and to Hf of the species", "atoms_like_it_with_itself": 1, "bond_lengths_ang": {"Ru": [2.12, 2.12, 2.17], "species Hf": [2.12]}, "height_over_the_clean_face's_outermost_heavy_atom_ang": 0.3, "binding_energy_eV": {"r²SCAN": 530.49, "RPBE": 530.53, "PBEsol": 530.77}, "in_r²SCAN": {"bader_charge_without_and_with_the_hole_e": [-1.1, -0.76], "correction_for_the_hole's_images_already_included_eV": -0.01}}], "agreement_of_the_functionals": {"shifts_whose_sign_they_agree_on": 7, "shifts_whose_sign_they_disagree_on": 0, "other_shifts_within_0.1_eV_of_zero_in_one_or_more": 2, "their_mean_span": "0.11 eV, or 30% of the shifts' mean size"}, "clean_face's_top_atoms'_binding_energies_in_r²SCAN_eV": ["O bonded to 3 Ru, 0.0 Å deep: 530.12", "Ru bonded to O and 9 Ru, 1.1 Å deep: 280.10", "Ru bonded to 9 Ru, 1.2 Å deep: 279.49", "Ru bonded to 12 Ru, 3.2 Å deep: 280.20"], "structure": {"about": "In Å, with z along the outward normal. The atoms with lines are numbered, and the rest of the species and the slab's nearest atoms follow.", "cell_ang": [[14.271, 0.0, 0.0], [-7.136, 12.359, 0.0], [0.0, 0.0, 23.0]], "atoms": ["Hf1 0.00 0.00 0.00", "C2 -3.81 0.97 -1.31", "O3 1.90 -0.16 -0.29", "C4 -0.23 -1.77 1.76", "C5 3.24 0.00 0.07", "C6 0.55 2.45 0.36", "C7 1.88 -2.97 0.84", "C8 1.56 3.10 -0.51", "Ru9 -3.69 0.97 -3.44", "O10 -0.60 0.33 -2.00", "C 0.50 -2.43 0.74", "C -0.34 -2.49 -0.39", "C -1.61 -1.94 -0.05", "C -1.54 -1.50 1.28", "H 0.14 -1.57 2.76", "H 2.42 -2.86 -0.10", "H 1.85 -4.04 1.06", "H 2.45 -2.49 1.63", "H -0.09 -3.03 -1.30", "H -2.47 -1.88 -0.71", "H -2.34 -1.04 1.83", "C 0.80 1.78 1.58", "C -0.85 2.38 0.13", "C -1.45 1.67 1.19", "C -0.43 1.30 2.10", "H 1.77 1.64 2.03", "H 1.24 4.09 -0.83", "H 1.76 2.46 -1.41", "H 2.53 3.18 -0.03", "H -1.36 2.79 -0.73", "H -2.50 1.46 1.29", "H -0.56 0.77 3.03", "H -2.87 0.59 -0.92", "H -4.62 0.33 -0.96", "H -3.97 1.99 -0.93", "H 3.60 1.01 -0.18", "H 3.86 -0.71 -0.48", "H 3.38 -0.17 1.14", "Ru 1.41 2.74 -3.46", "Ru -1.69 -0.84 -3.41", "Ru 0.98 0.07 -3.39", "Ru -1.15 1.91 -3.39", "Ru 0.38 -2.54 -3.48", "O 0.38 5.68 -2.26", "O 3.45 -3.13 -2.25", "O -5.72 -1.39 -2.27", "O -4.70 3.93 -2.27", "O 4.46 2.15 -2.26", "Ru -5.23 1.28 -5.48", "Ru -2.65 2.17 -5.49", "Ru -3.18 -0.51 -5.49", "O -1.66 -4.90 -2.26", "Ru -4.10 -1.69 -3.39", "Ru -6.28 0.18 -3.39", "Ru -5.79 2.69 -3.39", "Ru -3.08 3.61 -3.39", "Ru 2.01 5.39 -3.39", "Ru -2.20 -3.35 -3.40", "Ru 3.39 0.91 -3.40", "Ru -0.03 -5.22 -3.39", "Ru 2.91 -1.58 -3.39", "Ru 3.94 3.72 -3.39"]}, "run_times": ["the ground state of a slab in VASP, in PBEsol and then RPBE and then r²SCAN (155 atoms): 4,884 s on 32 vCPUs (Intel Xeon).", "a core hole of a slab in VASP, in PBEsol and then RPBE and then r²SCAN, 10 runs (155 atoms): 4,029 to 9,404 s each on 32 vCPUs (AMD EPYC, Intel Xeon)."]}